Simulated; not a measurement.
{"material": "amorphous SiO₂/largely crystalline HfO₂ with an oxide layer of 75% Be and 25% Li", "family": "dipole layers between amorphous silica and largely crystalline hafnia", "design": {"dopant": "Li", "codopant": "Be", "share": 75}, "added_cations_1e14_per_cm2": {"Be": 5.44, "Li": 1.81}, "method": "Learned potentials made this structure. NEP89 quenched the two films, and PET-MAD relaxed them, and then, with every mass set to 25 u, melted the middle of the stack at 5000 K, held it at 3200 K for 4.5 ps, cooled it to 1400 K in 9 ps and then to 100 K, and relaxed it. r²SCAN at 500 eV (PAW, Γ point, dipole correction) then relaxed it for up to 12 steps, towards 0.12 eV/Å. Atoms tagged 0 stayed where the potentials put them, and those tagged 2 moved as one body. The undoped stacks' and crystalline oxides' values were calculated beforehand in the DFT code, with the same PAW files. A threshold shift is the vacuum step of a blank, which is the same stack with a layer of HfO₂, less this stack's.", "check_against_measurements": "This method missed its check: for six elements, differences between mean shifts were 0.32 V off, where 0.25 was allowed and predicting no change gives 0.44. That supports a large change's direction, and not its size. The other quantities are unchecked. No measured shift was compared for Be. No measured shift was compared for Li.", "limits": "There is no silicon channel, gate metal or fixed charge, and the layer was put at the interface by hand. The potentials have no explicit long-range electrostatics. PET-MAD's energies favour large dipoles more than r²SCAN's do, so it probably exaggerates differences between layers. The slab's free faces can set its gap. The melt's height is fixed by an assumed volume for each oxide, which the added thickness mostly repeats.", "note": "This is one small glass. Its step scatters from glass to glass by 0.6 to 1.2 V, depending on the layer, so only the mean of many is a prediction. A state's shares are as the DFT code divides it among the atoms, and another division would give other shares.", "zero_of_the_shifts": "The blank only adds HfO₂ to HfO₂, which should shift nothing, yet its vacuum step lies 0.26 ± 0.05 V from that of the stack with no layer, for an unknown cause. So the zero of these shifts is unsure by about that much, and those from the blank were mostly more negative than the measured ones. This layer's mean shift is negative from the blank and positive from the stack with no layer, so the calculation doesn't show which way it moves a threshold.", "threshold_shift_of_all_cells_V": {"mean": -0.21, "standard_error": 0.079, "cells": 128, "mean_from_the_stack_with_no_layer": 0.055}, "r2SCAN": {"vacuum_step_hafnia_less_silica_eV": 0.523, "slab_gap_eV": 3.855, "highest_filled_state_shares": {"O": 0.96, "Si": 0.0, "Hf": 0.04, "Be": 0.0, "Li": 0.0}, "lowest_empty_state_shares": {"O": 0.7, "Si": 0.26, "Hf": 0.02, "Be": 0.01, "Li": 0.01}, "threshold_shift_V": -1.875, "largest_force_left_eV_per_angstrom": 0.108, "dopants": {"Be": {"effective_coordination_number": 3.36, "oxygen_bond_angstrom": 1.602, "share_of_its_oxygens_on_Si": 0.61, "share_of_its_oxygens_on_Hf": 0.61}, "Li": {"effective_coordination_number": 3.74, "oxygen_bond_angstrom": 1.952, "share_of_its_oxygens_on_Si": 0.88, "share_of_its_oxygens_on_Hf": 0.25}}, "Si_O_Si_bridges": 40, "oxygens_on_one_Si": 15, "O_O_bonds": 0}, "structure_from_the_learned_potentials": {"cell_angstrom": [10.5, 10.5, 27.0], "elements": "O O O O Si O O Si O Si O Si O O O O O Si Si O O Si Si Si O Si O O O Si O O O Si Si O O O Si O Si O O Si O Si O O Si O O O O O Si O O O O O O Si O Si Si O O O Si O O Si O O Hf O O O O O Hf O Hf Hf O O O Hf Hf O Hf Hf O O Hf Hf O O O O O O O O O Hf O O Hf Hf O O O O O O O Hf O O O Hf Hf Hf O Hf Hf O O O Hf O O O Hf O O O Hf O Hf O Hf O O O Be O O Li Be Be O Li Be O Be Be O", "tags": "111010101100111010101010011111110101000001110000000000011001110011110001112212122212112122222111111122121221212212112121112111222212211221112122111111111111111", "positions_angstrom": [[3.806, 5.297, 11.548], [7.664, 8.285, 9.522], [9.858, 1.985, 11.784], [5.884, 2.443, 5.338], [0.126, 7.964, 11.421], [0.564, 1.267, 5.253], [7.296, 2.404, 11.854], [8.22, 1.629, 8.138], [8.914, 6.111, 9.19], [4.538, 5.264, 10.153], [4.979, 0.571, 7.103], [3.121, 4.092, 7.521], [7.031, 6.63, 14.795], [2.868, 8.088, 9.447], [2.051, 5.765, 13.332], [8.508, 2.124, 5.098], [8.134, 10.468, 11.053], [9.2, 8.319, 5.715], [1.419, 7.778, 8.781], [8.0, 7.351, 5.109], [5.671, 1.112, 9.563], [5.835, 0.018, 8.356], [7.781, 8.889, 11.037], [1.862, 1.843, 8.615], [3.276, 1.653, 5.469], [4.354, 7.796, 8.888], [8.355, 2.108, 9.619], [3.54, 4.827, 8.922], [0.266, 6.211, 11.261], [0.859, 5.092, 12.475], [10.224, 4.02, 9.854], [1.029, 6.184, 8.761], [7.012, 6.582, 7.386], [10.339, 5.534, 9.657], [3.934, 6.487, 6.008], [4.284, 10.248, 11.343], [9.583, 1.3, 7.335], [5.411, 6.386, 5.313], [4.66, 1.943, 6.288], [0.157, 7.94, 5.066], [6.974, 6.236, 5.785], [0.346, 8.404, 9.858], [3.231, 1.715, 9.583], [8.451, 1.554, 11.133], [1.915, 0.639, 7.524], [9.534, 1.0, 5.731], [1.792, 3.168, 7.653], [2.84, 7.321, 5.148], [8.152, 7.243, 8.346], [7.395, 0.229, 7.95], [2.162, 9.77, 5.263], [4.149, 7.168, 7.449], [7.429, 4.682, 5.467], [3.195, 5.057, 6.233], [1.643, 8.293, 5.646], [6.237, 4.662, 12.688], [5.144, 6.736, 9.807], [9.048, 9.944, 5.464], [7.467, 2.858, 7.38], [9.05, 8.179, 11.818], [5.792, 4.156, 10.208], [4.372, 1.149, 10.607], [4.41, 3.12, 7.377], [1.981, 0.748, 5.878], [6.058, 3.417, 11.711], [0.716, 1.712, 9.663], [5.274, 9.103, 8.776], [4.732, 2.376, 11.678], [7.337, 3.072, 5.772], [9.196, 7.953, 7.318], [1.437, 8.235, 7.242], [2.623, 0.242, 14.648], [2.699, 9.103, 14.582], [8.309, 8.761, 15.85], [1.864, 0.445, 21.506], [0.112, 6.844, 21.93], [8.352, 6.041, 17.517], [1.868, 9.692, 19.922], [0.4, 0.55, 18.036], [5.365, 9.699, 19.918], [8.864, 0.446, 21.504], [5.365, 7.172, 20.119], [7.134, 8.623, 14.211], [5.364, 0.449, 21.503], [6.001, 2.702, 14.276], [5.489, 8.906, 15.282], [5.364, 1.922, 20.113], [7.608, 1.771, 15.211], [7.116, 8.286, 20.402], [7.115, 4.404, 21.875], [5.364, 5.698, 21.507], [0.116, 3.032, 20.404], [3.616, 4.403, 21.879], [8.737, 1.065, 16.832], [6.014, 4.793, 14.667], [9.085, 9.668, 17.82], [4.339, 5.919, 14.326], [3.47, 3.296, 13.845], [7.654, 3.79, 15.887], [9.587, 1.824, 14.643], [0.115, 4.402, 21.875], [8.865, 7.167, 20.109], [1.721, 0.943, 13.523], [7.118, 6.846, 21.929], [1.222, 3.266, 15.352], [7.116, 3.036, 20.401], [1.865, 7.164, 20.116], [10.201, 4.507, 13.38], [3.614, 8.284, 20.406], [8.555, 4.172, 17.727], [7.115, 9.654, 21.877], [0.113, 9.651, 21.873], [6.983, 3.093, 18.329], [1.865, 1.915, 20.114], [10.341, 3.299, 17.884], [5.221, 6.769, 17.012], [3.613, 6.844, 21.934], [5.239, 2.561, 17.464], [8.866, 1.918, 20.115], [1.376, 3.667, 11.759], [3.553, 1.859, 18.213], [0.143, 1.873, 16.533], [3.614, 3.035, 20.404], [7.085, 7.32, 16.855], [7.334, 8.661, 18.286], [2.799, 4.65, 15.179], [1.864, 5.695, 21.508], [5.364, 4.45, 19.92], [3.614, 1.595, 21.93], [3.616, 9.653, 21.879], [2.366, 0.186, 18.13], [7.114, 1.596, 21.928], [8.862, 9.695, 19.919], [4.19, 0.756, 14.538], [3.751, 7.744, 16.146], [8.866, 4.444, 19.918], [0.115, 1.593, 21.933], [2.457, 6.311, 16.218], [0.507, 2.555, 13.471], [10.467, 8.459, 18.291], [8.864, 5.698, 21.502], [3.312, 9.026, 17.627], [0.116, 8.281, 20.401], [1.867, 4.444, 19.923], [4.58, 3.978, 16.232], [3.829, 7.869, 12.526], [4.533, 2.238, 14.05], [6.943, 0.142, 14.203], [1.969, 0.669, 16.106], [3.212, 3.575, 12.073], [0.322, 2.828, 10.626], [5.517, 0.054, 15.188], [5.963, 1.074, 16.422], [5.898, 3.075, 8.704], [3.673, 6.274, 12.834], [6.495, 8.635, 12.036], [2.523, 8.462, 13.131], [4.8, 8.905, 11.926], [1.146, 8.455, 12.476]]}, "structure_after_r2SCAN": {"cell_angstrom": [10.5, 10.5, 27.0], "elements": "O O O O Si O O Si O Si O Si O O O O O Si Si O O Si Si Si O Si O O O Si O O O Si Si O O O Si O Si O O Si O Si O O Si O O O O O Si O O O O O O Si O Si Si O O O Si O O Si O O Hf O O O O O Hf O Hf Hf O O O Hf Hf O Hf Hf O O Hf Hf O O O O O O O O O Hf O O Hf Hf O O O O O O O Hf O O O Hf Hf Hf O Hf Hf O O O Hf O O O Hf O O O Hf O Hf O Hf O O O Be O O Li Be Be O Li Be O Be Be O", "tags": "111010101100111010101010011111110101000001110000000000011001110011110001112212122212112122222111111122121221212212112121112111222212211221112122111111111111111", "positions_angstrom": [[3.661, 5.235, 11.536], [7.6, 8.277, 9.497], [9.713, 2.0, 11.73], [5.884, 2.443, 5.338], [-0.011, 7.915, 11.326], [0.564, 1.267, 5.253], [7.121, 2.3, 11.955], [8.22, 1.629, 8.138], [8.868, 6.081, 9.15], [4.485, 5.225, 10.191], [4.979, 0.571, 7.103], [3.121, 4.092, 7.521], [6.542, 6.658, 14.787], [2.828, 8.039, 9.446], [1.799, 5.827, 13.216], [8.508, 2.124, 5.098], [8.003, 10.434, 11.077], [9.2, 8.319, 5.715], [1.384, 7.738, 8.764], [8.0, 7.351, 5.109], [5.631, 1.068, 9.595], [5.835, 0.018, 8.356], [7.656, 8.85, 11.035], [1.862, 1.843, 8.615], [3.276, 1.653, 5.469], [4.329, 7.777, 8.898], [8.202, 2.092, 9.64], [3.526, 4.828, 8.915], [0.096, 6.156, 11.162], [0.643, 5.076, 12.404], [10.13, 3.945, 9.659], [0.995, 6.143, 8.713], [7.012, 6.582, 7.386], [10.284, 5.468, 9.57], [3.934, 6.487, 6.008], [4.145, 10.188, 11.29], [9.583, 1.3, 7.335], [5.411, 6.386, 5.313], [4.66, 1.943, 6.288], [0.157, 7.94, 5.066], [6.974, 6.236, 5.785], [0.26, 8.362, 9.775], [3.222, 1.718, 9.541], [8.296, 1.527, 11.16], [1.915, 0.639, 7.524], [9.534, 1.0, 5.731], [1.792, 3.168, 7.653], [2.84, 7.321, 5.148], [8.152, 7.243, 8.346], [7.395, 0.229, 7.95], [2.162, 9.77, 5.263], [4.149, 7.168, 7.449], [7.429, 4.682, 5.467], [3.195, 5.057, 6.233], [1.643, 8.293, 5.646], [6.173, 4.657, 12.746], [5.086, 6.71, 9.844], [9.048, 9.944, 5.464], [7.467, 2.858, 7.38], [8.936, 8.124, 11.743], [5.696, 4.093, 10.324], [4.297, 1.106, 10.595], [4.41, 3.12, 7.377], [1.981, 0.748, 5.878], [5.878, 3.34, 11.878], [0.705, 1.682, 9.653], [5.235, 9.1, 8.756], [4.534, 2.332, 11.682], [7.337, 3.072, 5.772], [9.196, 7.953, 7.318], [1.437, 8.235, 7.242], [2.078, 0.083, 14.669], [2.298, 8.953, 14.606], [7.752, 8.789, 15.866], [1.117, 0.445, 21.489], [-0.636, 6.844, 21.914], [7.746, 6.0, 17.487], [1.12, 9.692, 19.905], [-0.285, 0.55, 18.004], [4.618, 9.699, 19.902], [8.116, 0.446, 21.487], [4.617, 7.172, 20.102], [6.606, 8.624, 14.243], [4.617, 0.449, 21.486], [5.386, 2.714, 14.1], [4.969, 8.892, 15.374], [4.617, 1.922, 20.096], [7.126, 1.773, 15.055], [6.368, 8.286, 20.385], [6.368, 4.404, 21.859], [4.617, 5.698, 21.49], [-0.632, 3.031, 20.387], [2.868, 4.403, 21.862], [8.13, 1.067, 16.674], [5.67, 4.772, 14.67], [8.407, 9.711, 17.811], [3.952, 5.64, 14.234], [2.643, 3.062, 13.727], [7.121, 3.725, 15.84], [9.158, 1.93, 14.541], [-0.633, 4.401, 21.859], [8.118, 7.167, 20.093], [1.168, 0.7, 13.516], [6.37, 6.846, 21.912], [0.798, 3.202, 15.483], [6.368, 3.036, 20.385], [1.117, 7.164, 20.099], [10.035, 4.512, 13.375], [2.866, 8.284, 20.389], [7.905, 4.138, 17.758], [6.367, 9.654, 21.86], [-0.634, 9.651, 21.856], [6.291, 3.088, 18.3], [1.117, 1.914, 20.098], [9.662, 3.251, 17.884], [4.684, 6.639, 16.939], [2.865, 6.844, 21.917], [4.591, 2.427, 17.481], [8.118, 1.918, 20.098], [1.131, 3.68, 11.659], [2.862, 1.718, 18.159], [-0.442, 1.876, 16.493], [2.866, 3.035, 20.387], [6.515, 7.318, 16.86], [6.628, 8.684, 18.252], [2.364, 4.594, 15.178], [1.117, 5.695, 21.491], [4.616, 4.45, 19.904], [2.866, 1.594, 21.913], [2.868, 9.653, 21.862], [1.659, 0.094, 18.129], [6.366, 1.596, 21.911], [8.115, 9.695, 19.902], [3.612, 0.706, 14.582], [3.216, 7.75, 16.257], [8.118, 4.444, 19.901], [-0.633, 1.593, 21.917], [1.965, 6.278, 16.107], [0.338, 2.541, 13.492], [9.748, 8.473, 18.264], [8.117, 5.697, 21.485], [2.666, 8.883, 17.782], [-0.632, 8.281, 20.384], [1.119, 4.443, 19.906], [4.003, 3.812, 16.178], [3.693, 7.821, 12.586], [3.889, 2.193, 14.057], [6.358, 0.127, 14.163], [1.333, 0.455, 16.088], [2.949, 3.512, 11.956], [0.182, 2.801, 10.56], [4.983, 0.042, 15.195], [5.429, 1.099, 16.349], [5.946, 3.049, 8.814], [3.406, 6.185, 12.804], [6.334, 8.594, 11.989], [2.319, 8.34, 13.131], [4.621, 8.847, 11.891], [1.025, 8.398, 12.358]]}, "run_times": ["melt and quench of 2 cells with the learned potential PET-MAD, 64 runs (159 atoms): 2,230 to 5,603 s each on 4 vCPUs (AMD EPYC, Intel Xeon).", "r²SCAN relaxation, 128 runs (159 atoms): 107 to 1,411 s each on 16 vCPUs (AMD EPYC, Intel Xeon).", "HSE06 single point, 4 runs (159 atoms): 487 to 757 s each on 16 vCPUs (AMD EPYC, Intel Xeon)."]}